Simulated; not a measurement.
{"formula": "MgCoPdO4", "space_group": "Imma", "property": "dielectric response", "method": {"name": "PBEsol+U (U = 3.32 eV on Co) perturbation theory, at 0 K", "program": "dft", "known_error": "In our tests of PBEsol on magnetic insulators, nearly all with a U, the electronic permittivity was typically 17% above the measured one (17 crystals, whose mean errors ran from 5 to 40%), and the static one typically 15% off, mostly too high, and at worst by about 43% (19, many measured at room temperature)."}, "notes": ["The remaining notes are on the crystal's structure and ground state.", "In our tests on oxides, the gap in r²SCAN with a U missed measured ones by 0.5 eV on average, and was about as often too wide as too narrow.", "r²SCAN+U can choose the wrong magnetic order, or give one to a crystal that really has none."], "caution": "Some of these results are doubtful; see the notes after them.", "values": {"static_permittivity": null, "electronic_permittivity": null, "ionic_permittivity": null, "refractive_index": null, "principal_refractive_indices": null, "birefringence": null, "reflectance_below_the_gap": null, "electronic_polarisability_Å3_per_formula_unit": null, "static_permittivity_tensor": null, "electronic_permittivity_tensor": null, "born_charges_e": null, "infrared_active_frequencies_cm-1": null, "permittivity_that_each_adds": null, "other_optical_frequencies_cm-1": null, "highest_polar_longitudinal_frequency_cm-1": null}, "structure": {"cell": {"a": 5.886, "b": 6.019, "c": 8.754}, "sites": [["Mg", "4e", 0, 0.25, 0.6429], ["Co", "4c", 0.25, 0.25, 0.25], ["Pd", "4a", 0, 0, 0], ["O", "8h", 0, 0.0167, 0.229], ["O", "8i", 0.2288, 0.25, -0.0001]], "relaxed_in": "r²SCAN+U (U = 2.3 eV on Co)", "starting_structure": "a calculated one from the Alexandria database"}, "ground_state": {"method": "r²SCAN+U", "program": "dft", "energy_above_hull_meV_per_atom": 70, "magnetic_order": "antiferromagnetic"}, "notes_on_the_results": {"notes": ["Those differ slightly, which adds to the error of any difference between the runs, and can by itself fail a check.", "No permittivity is given. In r²SCAN+U the gap is under 0.3 eV, so the crystal was relaxed again in PBEsol+U, with a U of 3.32 eV on Co. These results are for that crystal, and the structure that is given is the one from which it began. The new cell is 0.6% smaller. In PBEsol+U the crystal has no gap, so it screens a steady field completely."]}, "run_times": {"this_property": ["PBEsol+U single point (28 atoms, 36 k-points, spin-polarised): 1.9 min on 4 vCPUs (Intel Xeon).", "PBEsol+U search for the lowest filling of the orbitals (28 atoms, 8 k-points, spin-polarised, light settings): 3.4 min on 4 vCPUs (Intel Xeon).", "PBEsol+U single point (28 atoms, 36 k-points, spin-polarised): 38 s on 4 vCPUs (Intel Xeon).", "PBEsol+U single point (28 atoms, 294 k-points, spin-polarised): 18 s on 16 vCPUs (AMD EPYC).", "PBEsol+U relaxation (28 atoms, 144 k-points, spin-polarised, 7 steps): 64 s on 16 vCPUs (Intel Xeon).", "PBEsol+U single point with band energies, 3 runs (28 atoms, 294 k-points, spin-polarised): from 46 s (bands at 18 k-points) to 87 s (bands at 7 k-points) on 16 vCPUs (Intel Xeon), summing to 3.5 min.", "Together these used 1.7 vCPU-hours."]}}